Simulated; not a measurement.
{"formula": "CaPd3As", "space_group": "Imma", "property": "electric field gradients and quadrupole couplings", "method": {"name": "r²SCAN", "program": "dft", "known_error": "In our tests on 74 crystals, 83 quadrupole couplings of various elements lay typically 10% from the measured ones, and within 25% four times in five, though small ones can be far off."}, "notes": ["The gradients are for atoms at rest. Vzz is the tensor's principal value of largest size. A coupling is the size of eQVzz/h, for the isotope's tabulated quadrupole moment Q (Stone, IAEA, INDC(NDS)-0833, 2021). A site's number counts its element's sites in the structure's order."], "caution": "Some of these results are doubtful; see the notes after them.", "structure": {"cell": {"a": 5.463, "b": 8.093, "c": 8.417}, "sites": [["Ca", "4e", 0, 0.25, 0.4947], ["Pd", "4e", 0, 0.25, 0.8384], ["Pd", "8g", 0.25, 0.0411, 0.25], ["As", "4a", 0, 0, 0]], "relaxed_in": "r²SCAN", "starting_structure": "a calculated one from the Alexandria database"}, "values": {"sites": {"Ca": {"Vzz_1e21_V_per_m2": 1.39, "asymmetry": 0.95, "isotope": "43Ca", "quadrupole_coupling_size_MHz": 1.37, "highest_NQR_line_MHz": 0.265}, "Pd1": {"Vzz_1e21_V_per_m2": null}, "Pd2": {"Vzz_1e21_V_per_m2": null}, "As": {"Vzz_1e21_V_per_m2": 4.51, "asymmetry": 0.18, "Vzz_axis": "at 41° to its shortest bond (to Pd)", "isotope": "75As", "quadrupole_coupling_size_MHz": 33.9, "highest_NQR_line_MHz": 17.1}}}, "ground_state": {"method": "r²SCAN", "program": "dft", "energy_above_hull_meV_per_atom": 80, "magnetic_order": "none"}, "notes_on_the_results": {"notes": ["In 10²¹ V/m², Vzz comes out as +8.26 (asymmetry 0.44) at Pd1 and −7.11 (asymmetry 0.48) at Pd2. That isn't given as a value, since it's what is left of large parts that cancel, on which our codes have disagreed.", "By Löwdin's projections, As's p orbital along the axis of Vzz holds 1.19 electrons, and the two across it 1.27 each on average. These counts move charge from anions to cations, so they compare only between sites with like neighbours, and to about 0.03 electron. In our tests an imbalance of under 0.2 electron followed the gradient poorly.", "At Ca, a coarser mesh of k-points may change the gradient by up to a quarter, or by 0.04 × 10²¹ V/m² where it is small.", "Where the asymmetry is near 1, Vzz's sign and axis say little."]}, "run_times": {"this_property": ["r²SCAN single point with electric field gradients, 2 runs (10 atoms): 16 s (1,152 k-points) and 29 s (2,304 k-points) on 16 vCPUs (AMD EPYC).", "r²SCAN single point (10 atoms, 500 k-points): 46 s on 4 vCPUs (Intel Xeon).", "Together these used 15 vCPU-minutes."]}}